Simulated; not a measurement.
{"formula": "LiH2PO3", "space_group": "Pna2_1", "property": "band gap under pressure", "method": {"name": "r²SCAN, from cells of slightly less and more volume with the shape and atoms relaxed, at 0 K", "program": "dft", "known_error": "In our tests of r²SCAN on nine mostly stiff crystals without moments, the gap's dE/d ln V was on average 1.0 eV from the measured one and its dE/dP 7 meV per GPa, though a soft crystal's error per GPa can be many times that."}, "notes": ["The remaining notes are on the crystal's structure and ground state.", "The gap in r²SCAN is typically 20 to 30% too narrow, by our tests."], "values": {"gap_slope_with_pressure_meV_per_GPa": 35.0, "gap_slope_with_log_volume_eV": -1.05, "least_direct_gap_slope_with_log_volume_eV": -1.16, "hydrostatic_bulk_modulus_GPa": 29.9}, "structure": {"cell": {"a": 11.033, "b": 5.048, "c": 5.154}, "sites": [["Li", "4a", 0.0796, 0.0141, 0], ["H", "4a", 0.1282, 0.5762, 0.396], ["H", "4a", 0.1599, 0.5013, 0.8632], ["P", "4a", 0.1537, 0.32, 0.4836], ["O", "4a", 0.0693, 0.1218, 0.3614], ["O", "4a", 0.1229, 0.3337, 0.7852], ["O", "4a", 0.2124, 0.771, 0.9414]], "relaxed_in": "r²SCAN", "starting_structure": "a calculated one from the Materials Project"}, "ground_state": {"method": "r²SCAN", "program": "dft", "energy_above_hull_meV_per_atom": 2, "band_gap_eV": 7.77, "magnetic_order": "none"}, "notes_on_the_results": {"notes": ["With 2% less and more volume (steps of 0.02 in ln V), and the shape and atoms relaxed, the pressure changes by +0.63 and −0.57 GPa, which is a bulk modulus of 29.9 GPa. Each 1% of volume changes a by 0.23%, b by 0.46% and c by 0.31%.", "The r²SCAN gap changes by +20 meV when squeezed and by −22 meV when stretched, so dE/d ln V is −1.05 eV and dE/dP is 35.0 meV per GPa.", "The least direct gap changes by +22 meV when squeezed and by −24 meV when stretched, so its dE/d ln V is −1.16 eV and its dE/dP is 38.7 meV per GPa."]}, "run_times": {"this_property": ["r²SCAN relaxation in a fixed cell, 6 runs (28 atoms, 144 k-points): from 17 s (2 steps) to 41 s (8 steps) on 16 vCPUs (AMD EPYC), summing to 2.8 min.", "r²SCAN single point with band energies, 3 runs (28 atoms, bands at 23 k-points): from 8 s (48 k-points) to 9 s (32 k-points) on 16 vCPUs (AMD EPYC), summing to 26 s.", "Together these used 52 vCPU-minutes."]}}